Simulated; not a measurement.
{"formula": "Ra2SrSe3", "space_group": "P-3m1", "property": "electric field gradients and quadrupole couplings", "method": {"name": "r²SCAN+rVV10", "program": "dft", "known_error": "In our tests on 74 crystals, 83 quadrupole couplings of various elements lay typically 10% from the measured ones, and within 25% four times in five, though small ones can be far off."}, "notes": ["The gradients are for atoms at rest. Vzz is the tensor's principal value of largest size. A coupling is the size of eQVzz/h, for the isotope's tabulated quadrupole moment Q (Stone, IAEA, INDC(NDS)-0833, 2021). A site's number counts its element's sites in the structure's order.", "We haven't compared a gradient at Ra with measurement, so the known error doesn't cover it.", "The values leave out spin–orbit coupling.", "The remaining notes are on the crystal's structure and ground state.", "Nearly all the compounds of Ra from which the hull is built are copies of like elements' compounds, so a missing competing phase is likelier than usual.", "The gap in r²SCAN+rVV10 is typically 20 to 30% too narrow, by our tests.", "With spin–orbit coupling a gap in r²SCAN+rVV10 is usually too narrow, so it needn't be nearer the real one than the gap without."], "values": {"sites": {"Ra": {"Vzz_1e21_V_per_m2": -5.71, "asymmetry": 0.0}, "Sr": {"Vzz_1e21_V_per_m2": 1.71, "asymmetry": 0.0, "Vzz_axis": "along c", "isotope": "87Sr", "quadrupole_coupling_size_MHz": 12.6, "highest_NQR_line_MHz": 2.11}, "Se1": {"Vzz_1e21_V_per_m2": 1.33, "asymmetry": 0.0}, "Se2": {"Vzz_1e21_V_per_m2": -0.93, "asymmetry": 0.0}}}, "structure": {"cell": {"a": 4.67, "c": 11.512}, "sites": [["Ra", "2d", "1/3", "2/3", 0.3243], ["Sr", "1a", 0, 0, 0], ["Se", "1b", 0, 0, 0.5], ["Se", "2d", "1/3", "2/3", 0.8514]], "relaxed_in": "r²SCAN+rVV10", "starting_structure": "a guess, made by putting other elements into another crystal's structure, with its cell estimated from like compounds, by learned potentials and a fit to DFT's volumes"}, "ground_state": {"method": "r²SCAN+rVV10", "program": "dft", "energy_above_hull_meV_per_atom": 22, "magnetic_order": "none"}, "run_times": {"this_property": ["r²SCAN+rVV10 single point with electric field gradients (6 atoms, 243 k-points): 35 s on 4 vCPUs (Intel Xeon)."]}}